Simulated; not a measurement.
{"formula": "Rb3LiCu2F9", "space_group": "P-3m1", "property": "electric field gradients and quadrupole couplings", "method": {"name": "r²SCAN", "program": "dft", "known_error": "In our tests on 74 crystals, none a known magnet or with a U, 83 quadrupole couplings lay typically 10% from the measured ones, but small ones can be far off, and in four salts with nearly degenerate d orbitals Fe's Mössbauer splittings were mostly 1.6 to 3 times too large."}, "notes": ["The gradients are for atoms at rest. Vzz is the tensor's principal value of largest size. A coupling is the size of eQVzz/h, for the isotope's tabulated quadrupole moment Q (Stone, IAEA, INDC(NDS)-0833, 2021). A site's number counts its element's sites in the structure's order.", "The remaining notes are on the crystal's structure and ground state.", "r²SCAN can choose the wrong magnetic order, or give one to a crystal that really has none."], "caution": "The crystal's structure or ground state is in some doubt; see the notes after the results.", "values": {"sites": {"Rb1": {"Vzz_1e21_V_per_m2": -2.3, "asymmetry": 0.35, "isotope": "87Rb", "quadrupole_coupling_size_MHz": 7.42, "highest_NQR_line_MHz": 3.79}, "Rb2": {"Vzz_1e21_V_per_m2": 1.28, "asymmetry": 0.65, "isotope": "87Rb", "quadrupole_coupling_size_MHz": 4.13, "highest_NQR_line_MHz": 2.21}, "Li": {"Vzz_1e21_V_per_m2": -0.106, "asymmetry": 0.25, "isotope": "7Li", "quadrupole_coupling_size_MHz": 0.103, "highest_NQR_line_MHz": 0.052}, "Cu": {"Vzz_1e21_V_per_m2": -13.4, "asymmetry": 0.03, "Vzz_axis": "towards a neighbouring F", "isotope": "63Cu", "quadrupole_coupling_size_MHz": 71.4, "highest_NQR_line_MHz": 35.7}, "F1": {"Vzz_1e21_V_per_m2": 16.4, "asymmetry": 0.01}, "F2": {"Vzz_1e21_V_per_m2": 13.5, "asymmetry": 0.02}}}, "structure": {"cell": {"a": 5.735, "c": 7.049}, "sites": [["Rb", "1a", 0, 0, 0], ["Rb", "2d", "1/3", "2/3", 0.3441], ["Li", "1b", 0, 0, 0.5], ["Cu", "2d", "1/3", "2/3", 0.8354], ["F", "3e", 0.5, 0, 0], ["F", "6i", 0.1731, 0.8269, 0.6805]], "relaxed_in": "r²SCAN", "starting_structure": "a calculated one from the Alexandria database"}, "ground_state": {"method": "r²SCAN", "program": "dft", "energy_above_hull_meV_per_atom": 16, "magnetic_order": "antiferromagnetic"}, "notes_on_the_results": {"notes": ["By Löwdin's projections, Cu's d orbitals hold 8.98 electrons, and dxy + dx²−y² − (dxz + dyz)/2 − dz² is −0.35, with z along the axis of Vzz. These counts move charge from anions to cations, so they compare only between sites with like neighbours, and to about 0.03 electron. A positive imbalance makes Vzz more positive, but uneven p orbitals, which aren't counted, often outweigh it.", "The gradients are those of the magnetic state, whose order, uneven filling of the orbitals or slight distortion can give a site a gradient or an asymmetry that the structure's symmetry forbids. Where it makes a site's atoms differ, the largest is given. Vzz runs from +9.6 to +13.5 at F2. An NQR line leaves out the hyperfine field of that order, which would split it.", "The remaining notes are on the crystal's structure and ground state.", "In its magnetic order, a distortion strains the crystal by up to 0.9% and shifts atoms by up to 0.09 Å, which is averaged out in the structure that is given.", "Without a U, the gap in r²SCAN of a compound with moments on an open d shell can be several times too narrow."]}, "run_times": {"this_property": ["r²SCAN single point with electric field gradients (30 atoms, 96 k-points, spin-polarised): 29 s on 16 vCPUs (AMD EPYC).", "r²SCAN single point (30 atoms, 96 k-points, spin-polarised): 80 s on 16 vCPUs (Intel Xeon).", "Together these used 29 vCPU-minutes."]}}